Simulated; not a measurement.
{"formula": "CaSe", "space_group": "Fm-3m", "property": "relaxed structure and ground state", "method": {"name": "PBEsol", "program": "dft", "in_general": "The crystal is relaxed with density functional theory in a plane-wave PAW code, using PBEsol, a GGA functional, with spin. DFT starts from a learned potential's guess (PET-MAD or PET-OMat) where that lies near the starting structure, and from the starting structure too where the guess goes far. A few collinear magnetic orders are tried wherever a moment survives, and the relaxation keeps the starting symmetry unless such an order lowers it. All this is at 0 K, for perfectly ordered crystals, without zero-point energy, spin–orbit coupling, a Hubbard U or long-range dispersion forces."}, "values": {"volume_Å3_per_atom": 25.27, "density_g_per_cm3": 3.91, "formation_energy_eV_per_atom": -2.051, "band_gap_eV": 1.88, "least_direct_gap_eV": 2.85, "magnetic_order": "none"}, "structure": {"cell": {"a": 5.869}, "sites": [["Ca", "4a", 0, 0, 0], ["Se", "4b", 0.5, 0.5, 0.5]], "relaxed_in": "PBEsol", "starting_structure": "a measured one from the Crystallography Open Database", "before_relaxation": {"space_group": "Fm-3m", "cell": {"a": 5.91}, "sites": [["Ca", "4a", 0, 0, 0], ["Se", "4b", 0.5, 0.5, 0.5]]}}, "measured": ["Measured at an unlisted temperature: a = 5.910 Å (Wyckoff, Crystal Structures, volume 1, 1963; COD 9008607). That cell is probably in the old kX units, and so may be 0.2% too short. The relaxed volume is 2.1% smaller."], "notes_on_the_results": {"notes": ["Relaxed CaSe: space group Fm-3m, 2 atoms in the primitive cell, 25.27 Å³ per atom, 3.91 g/cm³", "Neighbours: Ca has 6 Se at 2.93 Å [CaSe₆ octahedron]. Se has 6 Ca at 2.93 Å.", "Formation energy: −2.051 eV per atom, from fcc Ca (space group Fm-3m) and trigonal Se (space group P3_121).", "Magnetism: no moments survive from a start with parallel spins.", "Band gap (PBEsol): 1.88 eV, indirect, from Γ to X. The least direct gap is 2.85 eV, at X."]}, "run_times": {"this_calculation": ["The learned potential PET-MAD, first guess at the structure, which DFT may not use (2 atoms): 12 s on 4 vCPUs (Intel Xeon).", "PBEsol single point, 2 runs (2 atoms): 1 s (6×6×6 k-mesh, spin-polarised) and 1 s (9×9×9 k-mesh) on 4 vCPUs (Intel Xeon).", "PBEsol relaxation (2 atoms, 6×6×6 k-mesh, 5 steps): 2 s on 4 vCPUs (Intel Xeon).", "PBEsol single point with band energies, 2 runs (2 atoms, 6×6×6 k-mesh): 1 s (bands at 46 k-points) and 1 s (bands at 6 k-points) on 4 vCPUs (Intel Xeon).", "Together these used 72 vCPU-seconds."]}}